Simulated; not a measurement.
{"formula": "Fr2AgBiI6", "space_group": "Fm-3m", "property": "effective masses", "method": {"name": "r²SCAN+rVV10 without spin–orbit coupling or phonons, as the bare bands' conductivity masses, averaged over each edge's carriers at 300 K", "program": "The DFT code and BoltzTraP2 26.3.1", "known_error": "Without spin–orbit coupling, masses in compounds of Tl, Pb, Bi, Po or At can be far off, and in our tests on two lead chalcogenides were about four times the measured ones or more."}, "notes": ["The distance to the next band is the least at one k-point, among the states within 0.1 eV of the edge.", "Spin–orbit coupling on its heavy atoms can change the masses markedly.", "The remaining notes are on the crystal's structure and ground state.", "Nearly all the compounds of Fr from which the hull is built are copies of like elements' compounds, so a missing competing phase is likelier than usual.", "r²SCAN+rVV10 puts Cu's and Ag's filled d levels too high, so such a compound's gap is typically 1 to 2 eV too narrow, and can close.", "With spin–orbit coupling a gap in r²SCAN+rVV10 is usually too narrow, so it needn't be nearer the real one than the gap without."], "values": {"electron_mass_mₑ": 0.22, "electron_density_of_states_mass_mₑ": 0.56, "effective_density_of_conduction_states_at_300_K_per_cm3": 1e+19, "conduction_bottom_at": "L", "distance_to_the_next_conduction_band_eV": 2.27, "hole_mass_mₑ": 0.38, "hole_density_of_states_mass_mₑ": 1.1, "effective_density_of_valence_states_at_300_K_per_cm3": 2.9e+19, "valence_top_at": "X", "distance_to_the_next_valence_band_eV": 0.38}, "structure": {"cell": {"a": 12.039}, "sites": [["Fr", "8c", 0.25, 0.25, 0.25], ["Ag", "4a", 0, 0, 0], ["Bi", "4b", 0.5, 0.5, 0.5], ["I", "24e", 0.246, 0, 0]], "relaxed_in": "r²SCAN+rVV10", "starting_structure": "a guess, made by putting other elements into another crystal's structure, with its cell estimated from like compounds, by learned potentials and a fit to DFT's volumes"}, "ground_state": {"method": "r²SCAN+rVV10", "program": "dft", "energy_above_hull_meV_per_atom": 11, "magnetic_order": "none"}, "run_times": {"this_property": ["r²SCAN+rVV10 single point with band energies (10 atoms, 3×3×3 k-mesh, bands at 10 k-points): 42 s on 4 vCPUs (Intel Xeon).", "r²SCAN+rVV10 single point with band energies, 5 runs (10 atoms, 3×3×3 k-mesh): from 9 s (bands at 77 k-points) to 83 s (bands at 320 k-points) on 16 vCPUs, summing to 2.6 min.", "BoltzTraP2, band interpolation and Boltzmann transport (10 atoms, 3 bands, 395 irreducible k-points): 9 s on 4 vCPUs (AMD EPYC).", "Together these used 45 vCPU-minutes."]}}